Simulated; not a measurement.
{"formula": "MnWO4", "space_group": "P2/c", "property": "relaxed structure and ground state", "method": {"name": "PBE+U (U = 3.9 eV on Mn and 6.2 eV on W)", "program": "dft", "in_general": "The crystal is relaxed with density functional theory in a plane-wave PAW code, using PBE+U, with spin. That is PBE, a GGA functional, with Dudarev's U of 2.4 eV on V, 2.8 eV on Cr, 3.9 eV on Mn, 3.5 eV on Fe, 3.32 eV on Co, 6.2 eV on Ni, 4.38 eV on Mo and 6.2 eV on W. DFT starts from a learned potential's guess (PET-MAD or PET-OMat) where that lies near the starting structure, and from the starting structure too where the guess goes far. A few collinear magnetic orders are tried wherever a moment survives, and the relaxation keeps the starting symmetry unless such an order, or an order of the orbitals, lowers it. All this is at 0 K, for perfectly ordered crystals, without zero-point energy, spin–orbit coupling or long-range dispersion forces. Each U acts on the metal's d orbitals, made orthogonal to its neighbours' orbitals. The values are those that Wang et al. use (2021, Sci. Rep. 11, 15496), but we refitted V's, Cr's and Fe's to measured enthalpies, since theirs act on other orbitals and are too strong on these. With a U the d electrons can settle in several states, so the DFT code searches for the lowest within the cell. Where its orbitals have less symmetry than the crystal, the atoms are free to follow.", "caveats": ["The reference energies of O₂, F₂, Cl₂ and each metal with a U, and most values of U, were fitted to measured formation enthalpies, which may have included this crystal's."]}, "structure": {"cell": {"a": 4.895, "b": 5.866, "c": 5.059, "beta": 91.27}, "sites": [["Mn", "2e", 0, 0.1828, 0.25], ["W", "2f", 0.5, 0.6776, 0.25], ["O", "4g", 0.2494, 0.13, 0.6064], ["O", "4g", 0.2924, 0.3971, 0.0578]], "relaxed_in": "PBE+U (U = 3.9 eV on Mn and 6.2 eV on W)", "starting_structure": "a measured one from the Crystallography Open Database", "before_relaxation": {"space_group": "P2/c", "cell": {"a": 4.828, "b": 5.761, "c": 4.997, "beta": 91.14}, "sites": [["Mn", "2e", 0, 0.1849, 0.25], ["W", "2f", 0.5, 0.68, 0.25], ["O", "4g", 0.25, 0.125, 0.608], ["O", "4g", 0.289, 0.398, 0.059]]}}, "values": {"volume_Å3_per_atom": 12.1, "density_g_per_cm3": 6.92, "formation_energy_eV_per_atom": -2.245, "band_gap_eV": 2.77, "least_direct_gap_eV": 3.01, "magnetic_order": "antiferromagnetic", "net_spin_moment_μB_per_formula_unit": 0.0, "largest_atomic_spin_moment_μB": 4.22}, "measured": ["Measured at an unlisted temperature: a = 4.828 Å, b = 5.761 Å, c = 4.997 Å and β = 91.14° (Zeitschrift für Kristallographie 207, 193, 1993; COD 9013908). The relaxed volume is 4.5% larger. In the measured cell, the relaxed fractional coordinates put every atom within 0.03 Å of its measured place."], "notes_on_the_results": {"notes": ["Relaxed MnWO₄: space group P2/c, 12 atoms in the primitive cell, 12.10 Å³ per atom, 6.92 g/cm³", "Neighbours: Mn has 6 O (2 at 2.15, 2 at 2.18 and 2 at 2.33 Å) [MnO₆ octahedron, angles 76 to 109°]. W has 6 O (2 at 1.81, 2 at 1.93 and 2 at 2.15 Å) [WO₆ octahedron, uneven bonds, angles 73 to 103°]. O1 has 1 W at 1.81 Å and 2 Mn at 2.18 and 2.33 Å. O2 has 2 W at 1.93 and 2.15 Å and 1 Mn at 2.15 Å. The shortest W–W distance is 3.28 Å, Mn–Mn 3.32 Å and Mn–W 3.58 Å.", "Formation energy: −2.245 eV per atom, from Mn's fitted energy, W's fitted energy and O₂'s fitted energy.", "Magnetism: antiferromagnetic, with no net moment. Spins are opposed in all of the Mn–Mn pairs at 3.32 Å and in all at 4.50 Å. The spins form alternating (001) layers, 2.5 Å apart. The moments within atomic spheres, whose radii are about 0.4 of each atom's shortest bond and so grow with it, are Mn ±4.22 μB.", "This is the lowest state found from 12 collinear starts. On the structure relaxed from parallel spins, rougher runs with fewer k-points give the states these energies in meV per Mn, by the share of Mn–Mn pairs that are opposed: this order (all at 3.32 Å, all at 4.50 Å, none at 4.90 Å and half at 5.87 Å), −2.4; all at 3.32 Å, none at 4.50 Å, none at 4.90 Å and all at 5.87 Å, −2.0; all at 3.32 Å, none at 4.50 Å, all at 4.90 Å and half at 5.87 Å, −1.0; half at 3.32 Å, half at 4.50 Å, all at 4.90 Å and 1/4 at 5.87 Å, −1.0; parallel, 0. With the full k-points, and relaxed only where that promised a gain, this state lies 2.3 meV per Mn below parallel spins. This order promised next to none, so its structure is the one to which the parallel start relaxed. The list leaves out further states, from −1.0 up.", "Occupations of the d shells' natural orbitals, out of 1 for each spin, with U = 3.9 eV on Mn and 6.2 eV on W: Mn, majority 1.00 × 3, 0.99, 0.98 and minority 0.08, 0.07, 0.03, 0.02 × 2; W, majority 0.39 × 2, 0.35, 0.34 × 2 and minority 0.39 × 2, 0.34, 0.33, 0.30.", "Band gap (PBE+U): 2.77 eV, indirect, from the zone-boundary point k = (0, 0.5, 0.5) to the zone-boundary point k = (0, 0.5, 0). The least direct gap is 3.01 eV, at a point near k = (0.15, 0.5, 0.31). Here k is in the reciprocal axes of the conventional cell."]}, "run_times": {"this_calculation": ["PBE+U single point, 20 runs (spin-polarised): from 8 s (12 atoms, 48 k-points, light settings) to 1.8 min (12 atoms, 256 k-points) on 4 vCPUs (Intel Xeon), summing to 7.3 min.", "PBE+U relaxation (12 atoms, 72 k-points, spin-polarised, 9 steps): 95 s on 16 vCPUs (Intel Xeon).", "PBE+U single point with band energies, 2 runs (12 atoms, 256 k-points, spin-polarised): 23 s (bands at 40 k-points) and 36 s (bands at 147 k-points) on 16 vCPUs (Intel Xeon).", "PBE+U single point with band energies (12 atoms, 256 k-points, bands at 10 k-points, spin-polarised): 65 s on 4 vCPUs (Intel Xeon).", "Together these used 75 vCPU-minutes."]}}